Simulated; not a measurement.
{"formula": "La3AlSn2", "space_group": "Pnma", "property": "electric field gradients and quadrupole couplings", "method": {"name": "r²SCAN", "program": "dft", "known_error": "In our tests on 74 crystals, none a known magnet or with a U, 83 quadrupole couplings lay typically 10% from the measured ones, but small ones can be far off, and in four salts with nearly degenerate d orbitals Fe's Mössbauer splittings were mostly 1.6 to 3 times too large."}, "notes": ["The gradients are for atoms at rest. Vzz is the tensor's principal value of largest size. A coupling is the size of eQVzz/h, for the isotope's tabulated quadrupole moment Q (Stone, IAEA, INDC(NDS)-0833, 2021). A site's number counts its element's sites in the structure's order.", "Spin–orbit coupling is left out, which can move the gradients at and beside Sn. In our tests it moved some heavy elements' by next to nothing, and Bi's in Bi₂Se₃ by over half.", "The gradients are those of the magnetic state, whose order, uneven filling of the orbitals or slight distortion can give a site a gradient or an asymmetry that the structure's symmetry forbids. Where it makes a site's atoms differ, the largest is given. An NQR line leaves out the hyperfine field of that order, which would split it.", "The remaining notes are on the crystal's structure and ground state.", "r²SCAN can give a metal moments that are too large, or that the real one lacks, and can choose the wrong order."], "caution": "Some of these results are doubtful; see the notes after them.", "values": {"sites": {"La1": {"Vzz_1e21_V_per_m2": 2.06, "asymmetry": 0.62, "isotope": "139La", "quadrupole_coupling_size_MHz": 10.3, "highest_NQR_line_MHz": 2.11}, "La2": {"Vzz_1e21_V_per_m2": 4.09, "asymmetry": 0.79, "isotope": "139La", "quadrupole_coupling_size_MHz": 20.4, "highest_NQR_line_MHz": 4.07}, "La3": {"Vzz_1e21_V_per_m2": 9.18, "asymmetry": 0.32, "isotope": "139La", "quadrupole_coupling_size_MHz": 45.7, "highest_NQR_line_MHz": 9.69}, "Al": {"Vzz_1e21_V_per_m2": -1.75, "asymmetry": 0.16, "Vzz_axis": "at 84° to its shortest bond (to Sn)", "isotope": "27Al", "quadrupole_coupling_size_MHz": 6.2, "highest_NQR_line_MHz": 1.85}, "Sn1": {"Vzz_1e21_V_per_m2": 8.91, "asymmetry": 0.89}, "Sn2": {"Vzz_1e21_V_per_m2": 8.92, "asymmetry": 0.75}}}, "structure": {"cell": {"a": 12.95, "b": 4.567, "c": 12.714}, "sites": [["La", "4c", 0.0553, 0.25, 0.1177], ["La", "4c", 0.206, 0.25, 0.7944], ["La", "4c", 0.3805, 0.25, 0.06], ["Al", "4c", 0.1345, 0.25, 0.3654], ["Sn", "4c", 0.3052, 0.25, 0.4958], ["Sn", "4c", 0.4753, 0.25, 0.8129]], "relaxed_in": "r²SCAN", "starting_structure": "a calculated one from the Alexandria database"}, "ground_state": {"method": "r²SCAN", "program": "dft", "energy_above_hull_meV_per_atom": 58, "magnetic_order": "antiferromagnetic"}, "notes_on_the_results": {"notes": ["By Löwdin's projections, Al's p orbital along the axis of Vzz holds 0.92 electrons, and the two across it 0.69 each on average. These counts move charge from anions to cations, so they compare only between sites with like neighbours, and to about 0.03 electron. In our tests such counts followed large changes of a gradient, but not always those of about 10%.", "At La1, La2, La3, Sn1 and Sn2, a coarser mesh of k-points may change the gradient by up to a quarter, or by 0.04 × 10²¹ V/m² where it is small.", "Where the asymmetry is near 1, Vzz's sign and axis say little."]}, "run_times": {"this_property": ["r²SCAN single point with electric field gradients, 2 runs (24 atoms, spin-polarised): 6.3 min (126 k-points) and 13 min (264 k-points) on 16 vCPUs (Intel Xeon).", "r²SCAN single point (24 atoms, 126 k-points, spin-polarised): 6.2 min on 16 vCPUs (Intel Xeon).", "Together these used 6.7 vCPU-hours."]}}